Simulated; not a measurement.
{"formula": "Sr5Ni2Sb", "space_group": "I4/mcm", "property": "Bader charges", "method": {"name": "r²SCAN, with Bader's analysis of the density", "program": "our DFT code", "known_error": "In our tests on over 100 crystals, our DFT code's and VASP's mean charges of an element differed by 0.01 e in the median, and by about 0.3 e at most, in perchlorates, where our DFT code's match a calculation with all the electrons."}, "notes": ["A Bader charge is not an oxidation state: in a salt it's usually smaller, and in an alloy it also counts how the atoms share the space.", "Our own script averages the atoms' charges, and gives any maximum of the density on a bond between two like atoms of a non-metal or metalloid to those atoms.", "Electrons between the atoms, as in an electride, count as an atom's unless the density has a maximum there.", "The values leave out spin–orbit coupling."], "caution": "The crystal's structure or ground state is in some doubt; see the notes after the results.", "values": {"mean_charges_e": {"Sr": 1.16, "Ni": -1.77, "Sb": -2.23}, "mean_basin_volumes_Å3": {"Sr": 24.9, "Ni": 37.5, "Sb": 59.5}}, "structure": {"cell": {"a": 8.203, "c": 15.385}, "sites": [["Sr", "4c", 0, 0, 0], ["Sr", "16l", 0.1734, 0.6734, 0.136], ["Ni", "8h", 0.4011, 0.9011, 0], ["Sb", "4a", 0, 0, 0.25]], "relaxed_in": "r²SCAN", "starting_structure": "a calculated one, made by putting other elements into a structure from the Materials Project or the Crystallography Open Database and relaxing it with the learned potential PET-OMat"}, "ground_state": {"method": "r²SCAN", "program": "our DFT code", "energy_above_hull_meV_per_atom": 100, "magnetic_order": "ferromagnetic", "kind_of_order_is_decided_in_this_method": false}, "notes_on_the_results": {"notes": ["The remaining notes are on the crystal's structure and ground state.", "The magnetic order is undecided, since no order with opposed spins was tried. DFT often gives a metal weak moments that the real one lacks, so this one's may not be real."]}, "run_times": {"this_property": ["Our DFT code, r²SCAN single point with Bader charges, 2 runs (16 atoms, 200 k-points, spin-polarised): 66 s to 7.1 min each on 16 vCPUs (AMD EPYC)."]}}